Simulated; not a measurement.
{"formula": "Hf4TiRu5", "space_group": "P4/mmm", "property": "Bader charges", "method": {"name": "r²SCAN, with Bader's analysis of the density", "program": "our DFT code", "known_error": "In our tests on over 100 crystals, our DFT code's and VASP's mean charges of an element differed by 0.01 e in the median, and by about 0.3 e at most, in perchlorates, where our DFT code's match a calculation with all the electrons."}, "notes": ["Sites are numbered by element in the order of the structure's list, and are given only where an element's atoms differ by 0.05 e or more.", "A Bader charge is not an oxidation state: in a salt it's usually smaller, and in an alloy it also counts how the atoms share the space.", "Our own script averages the atoms' charges, and gives any maximum of the density on a bond between two like atoms of a non-metal or metalloid to those atoms.", "Electrons between the atoms, as in an electride, count as an atom's unless the density has a maximum there.", "The values leave out spin–orbit coupling."], "values": {"mean_charges_e": {"Hf": 1.57, "Ti": 1.46, "Ru": -1.55}, "charges_of_unlike_sites_e": {"Ru1": -1.58, "Ru2": -1.51, "Ru3": -1.58}, "mean_basin_volumes_Å3": {"Hf": 12.7, "Ti": 9.6, "Ru": 20.7}}, "structure": {"cell": {"a": 3.2, "c": 16.004}, "sites": [["Hf", "2g", 0, 0, 0.1952], ["Hf", "2g", 0, 0, 0.3983], ["Ti", "1a", 0, 0, 0], ["Ru", "1d", 0.5, 0.5, 0.5], ["Ru", "2h", 0.5, 0.5, 0.0937], ["Ru", "2h", 0.5, 0.5, 0.297]], "relaxed_in": "r²SCAN", "starting_structure": "a calculated one from the Alexandria database"}, "ground_state": {"method": "r²SCAN", "program": "our DFT code", "energy_above_hull_meV_per_atom": 19, "magnetic_order": "none"}, "run_times": {"this_property": ["Our DFT code, r²SCAN single point with Bader charges (10 atoms, 512 k-points): 34 s on 4 vCPUs (Intel Xeon)."]}}